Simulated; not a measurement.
{"formula": "SnF2", "space_group": "P4_12_12", "property": "point defect", "of": {"defect": "F vacancy"}, "method": {"name": "r²SCAN supercell at one k-point, searched from several starting structures in PBEsol, corrected for its size, and set against HSE06's band edges", "program": "VASP 6.6.1, with our DFT code for the band edges and the permittivity, and pydefect 0.10.1 for the correction", "known_error": "Seven anion vacancies' levels were 0.6 eV from measured ones on average; formation energies were 0.5 eV off for Schottky and Frenkel pairs, nearly all in halides, and a like calculation of neutral oxygen vacancies was 0.8 eV off."}, "notes": ["Charges from +1 to −3 were calculated, in a supercell of 48 atoms whose images lie 10.1 Å apart. There, at one mean-value k-point, away from Γ, VASP relaxed twelve defect structures with PBEsol, and then, with r²SCAN, the best at each charge that the defect held. A relaxation stops, often at its first step in the second functional, once it is predicted to gain under 4 meV more in the first or 8 meV in the second, and that gain is counted. One that runs out of steps may have up to 50 meV left. The size correction (after Kumagai and Oba) uses a static permittivity of 12.8 to 14.9 by axis.", "The band edges are HSE06's, by our DFT code, 4.2 eV apart. Aligned by the mean electrostatic potential, HSE06's valence-band top lies 0.31 eV below r²SCAN's, and its conduction-band bottom 0.26 eV above r²SCAN's, whose gap is 3.64 eV with the supercell's settings. These values leave out spin–orbit coupling, which narrows the ground state's gap by 0.02 eV. Unless it is said below, a deep level stays put while those edges move, so its depth changes by that edge's shift.", "Only the nearest neighbours are listed, so longer bonds may be left out.", "The remaining notes are on the crystal's structure and ground state.", "A real form can lie above another if it is made at high pressure or temperature. DFT can also misrank two forms, as r²SCAN puts rutile above anatase, and hcp Co above bcc.", "The gap of a halide in r²SCAN is typically 25 to 35% too narrow, by our tests."], "caution": "Some of these results are doubtful; see the notes after them.", "structure": {"cell": {"a": 5.056, "c": 8.594}, "sites": [["Sn", "4a", 0.0024, 0.0024, 0], ["F", "8b", 0.1349, 0.2789, 0.6569]], "relaxed_in": "r²SCAN", "starting_structure": "a calculated one from the Materials Project"}, "values": {"stable_charges": null, "transition_levels": null, "formation_energy_with_fermi_level_at_valence_band_top_eV": null, "formation_energy_with_fermi_level_in_mid_gap_eV": null}, "ground_state": {"method": "r²SCAN", "program": "our DFT code", "energy_above_hull_meV_per_atom": 8, "magnetic_order": "none"}, "notes_on_the_results": {"notes": ["The defect's levels aren't settled, since at a charge of −3 the whole cell rearranged. Started from the same rearrangement, the perfect supercell gains nothing that matters in PBEsol, so the rearrangement is the defect's own, and reaches too far for this cell.", "The study goes on without counting those runs of the defect, so none of the numbers below is settled. That leaves no calculated state at a charge of −3, though one there may be stable. It may lie far lower, so any formation energy below may be far too high, and any charge beyond those that were calculated is a guess. As the Fermi level rises through the gap, the defect's charge goes from +1 to 0, then −1, then −2. (+1/0) lies 2.53 eV above the valence-band top and 1.67 eV below the conduction-band bottom. (0/−1) lies 2.73 eV above the valence-band top and 1.47 eV below the conduction-band bottom. (−1/−2) lies 3.65 eV above the valence-band top and 0.55 eV below the conduction-band bottom. A missing state could only deepen the donor level.", "At a charge of +1, its 2 nearest Sn (at first 2.08 to 2.31 Å away) move by 0.1 to 0.6 Å outwards. At a charge of 0, with one unpaired electron and 77% of the atoms' spin on two Sn, its 2 nearest Sn (at first 2.08 to 2.31 Å away) move by 0.2 to 0.5 Å inwards. At a charge of −1, its 2 nearest Sn (at first 2.08 to 2.31 Å away) move by 0.4 to 0.7 Å inwards. At a charge of −2, with one unpaired electron and 65% of the atoms' spin on two Sn, one Sn atom nearby moves 1.0 Å towards the site, and then has 2 F at 2.33 to 2.35 Å.", "Formation energy, not settled: 0.87 eV with the Fermi level in mid-gap (−1.23 eV at the valence-band top and −0.72 eV at the conduction-band bottom), under the conditions of growth that favour the defect most, with a chemical potential, counted from the element at 0 K, of −3.60 eV for F, in equilibrium with elemental Sn. Under the conditions that favour it least, it costs 0.18 eV more. Where the energy is below zero, the defect would form until it had moved the Fermi level.", "At a charge of 0 the defect can capture a hole from the valence-band top, which frees 2.53 eV. Its luminescence isn't settled, since its levels aren't, so these numbers are only for information. The atoms then move, by 13.8 amu^½ Å in mass-weighted distance, and give 1.39 eV to phonons, so the emission peaks at 1.15 eV. Of that relaxation, 0.50 eV is the correction for the cell's size, mostly for the ions' polarisation beyond it. The motion and its forces are only those within the cell. By the forces that set off that motion, the phonons' mean energy is 27 meV, and so the Huang–Rhys factor is 52. That makes the band 0.46 eV wide at half its height in the cold, and 0.66 eV at 300 K. The two states' parabolas cross 0.24 eV up, which is the classical barrier to capture without light. Any error in HSE06's gap passes into these energies.", "At a charge of −3 at least one starting structure didn't settle, or rearranged the whole cell, and is left out. At a charge of −2 the defect has more electrons than its kind usually holds. The extra electrons may be trapped on the host's atoms beside it, and no run shows whether they would be lower if trapped far away.", "These further numbers aren't settled. A state at a charge of −3 isn't counted, since the whole cell rearranged. If it is counted, then by r²SCAN's own states, at +1, 0, −1, −2 and −3, (−1/−3) lies 0.99 eV below the conduction-band bottom.", "The remaining notes are on the crystal's structure and ground state.", "The crystal lies 8 meV per atom above another structure of this formula, one from our own calculations in space group Pbcn."]}, "run_times": {"this_property": ["Our DFT code, r²SCAN single point (12 atoms, 75 k-points): 8 s on 4 vCPUs (AMD EPYC).", "Our DFT code, HSE06 single point with band energies (12 atoms, 32 k-points, bands at 2 k-points): 26 s on 16 vCPUs (AMD EPYC).", "Our DFT code, r²SCAN single point with band energies (12 atoms, 108 k-points, bands at 4 k-points): 12 s on 4 vCPUs (AMD EPYC).", "Our DFT code, r²SCAN DFPT Γ-point phonons, permittivity and Born charges with their ground state (12 atoms, 75 k-points, further k-points of its own for the field's response): 33 s on 16 vCPUs (AMD EPYC).", "pydefect, finite-size charge corrections, 17 runs: 1 to 2 s each on 4 vCPUs, summing to 32 s.", "Its runs, timed or not, include those on the perfect crystal, and any on an element, but not those behind its hull of competing phases."]}}